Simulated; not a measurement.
{"formula": "Pb2TmSbO6", "space_group": "C2/m", "property": "band gap under pressure", "method": {"name": "r²SCAN, from cells of slightly less and more volume with the shape and atoms relaxed, at 0 K", "program": "our DFT code", "known_error": "In our tests of r²SCAN on nine mostly stiff crystals without moments, the gap's dE/d ln V was on average 1.0 eV from the measured one and its dE/dP 7 meV per GPa, though a soft crystal's error per GPa can be many times that; none of those tests used our PAW files with 4f in the core."}, "notes": ["With 4f held in the core, the band edges are those of the other electrons, and the real crystal may have a 4f level between them.", "The slopes leave out spin–orbit coupling, which can change them.", "The remaining notes are on the crystal's structure and ground state.", "A real form can lie above another if it is made at high pressure or temperature. DFT can also misrank two forms, as r²SCAN puts rutile above anatase, and hcp Co above bcc.", "Tm is calculated as trivalent, with its 4f electrons held in the core, so their moment and levels are left out. Its PAW file is pslibrary's, regenerated with an added f projector that was set by agreement with VASP.", "Tm's empty 4f level may really lie below the conduction band, and narrow the gap.", "The gap in r²SCAN is usually too narrow, unless a real 4f level lies inside it.", "With spin–orbit coupling a gap in r²SCAN is usually too narrow, so it needn't be nearer the real one than the gap without."], "caution": "Some of these results are doubtful; see the notes after them.", "values": {"gap_slope_with_pressure_meV_per_GPa": -5.5, "gap_slope_with_log_volume_eV": 0.83, "least_direct_gap_slope_with_log_volume_eV": 0.76, "hydrostatic_bulk_modulus_GPa": 151}, "structure": {"cell": {"a": 10.004, "b": 5.821, "c": 5.889, "beta": 125.11}, "sites": [["Pb", "4i", 0.2466, 0, 0.7281], ["Tm", "2a", 0, 0, 0], ["Sb", "2d", 0, 0.5, 0.5], ["O", "4i", 0.264, 0, 0.1956], ["O", "8j", 0.0431, 0.2593, 0.3083]], "relaxed_in": "r²SCAN", "starting_structure": "a calculated one from the Materials Project"}, "ground_state": {"method": "r²SCAN", "program": "Our DFT code, and our DFT code for spin–orbit coupling", "energy_above_hull_meV_per_atom": 24, "band_gap_eV": 2.8, "band_gap_with_spin_orbit_eV": 2.48, "magnetic_order_without_4f_moments": "none"}, "notes_on_the_results": {"notes": ["With 2% less and more volume (steps of 0.02 in ln V), and the shape and atoms relaxed, the pressure changes by +3.18 and −2.85 GPa, which is a bulk modulus of 151 GPa. Each 1% of volume changes a by 0.28%, b by 0.36% and c by 0.31%, and the angles too.", "The r²SCAN gap changes by −16 meV when squeezed and by +17 meV when stretched, so dE/d ln V is 0.83 eV and dE/dP is −5.5 meV per GPa.", "The least direct gap changes by −14 meV when squeezed and by +16 meV when stretched, so its dE/d ln V is 0.76 eV and its dE/dP is −5.0 meV per GPa.", "A slope of under 1 eV in the volume is within the method's error, so even its sign is unsure.", "The remaining notes are on the crystal's structure and ground state.", "Another structure of this formula, one from the Materials Project in space group C2/c, lies 7 meV per atom below the crystal.", "The earlier builds can't add it with PAW files that hold 4f electrons in the core. The two runs' gaps are 2.48 eV with the coupling and 2.80 eV without it, and the gap that is given adds that change to the ground state's own."]}, "run_times": {"this_property": ["Our DFT code, r²SCAN relaxation in a fixed cell, 9 runs (10 atoms, 300 k-points): from 6 s (2 steps) to 26 s (4 steps) on 16 vCPUs, summing to 2.0 min.", "Our DFT code, r²SCAN single point with band energies, 3 runs (10 atoms, 4×4×4 k-mesh, bands at 73 k-points): 16 to 17 s each on 4 vCPUs (Intel Xeon), summing to 49 s.", "Together these used 35 vCPU-minutes."]}}